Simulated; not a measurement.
{"material": "amorphous Si₀.₉Zr₀.₁O₂ on monolayer WS₂", "family": "amorphous insulators on monolayer channels", "design": {"channel": "WS2", "host": "Si", "guest": "Zr", "share": 0.1, "nitrogen": 0}, "what": "one periodic stack of amorphous Si₀.₉Zr₀.₁O₂ and monolayer WS₂, with two interfaces", "formula": "W12Zr4H8O86S24Si37", "method": "A stack is periodic, with one perfect trigonal prismatic sheet of 12 formula units between the two faces of a film of the insulator. The film was melted and quenched alone by the learned potential PET-MAD, with every mass set to 25 u, and four hydrogens on each face, which extra anions balance (two H₂O in an oxide). Restraints kept it within 21 Å, the anions apart, and each hydrogen on an anion near its face. That potential, with D3's dispersion, laid the sheet on the film and set the stack's height. Then r²SCAN+rVV10 relaxed its atoms for up to about eight steps at Γ, and r²SCAN at one other k-point lined up the sheet and the film's middle by the potentials at their atoms. The insulator's edges are medians over 6 cells of the glass alone, which PET-MAD quenched and r²SCAN relaxed. They are from PBE0 with 1/ε∞ of exact exchange, in one snapshot of PET-MAD's zero-point and 300 K vibrations. The sheet is cut from the 2H crystal, as r²SCAN+rVV10 relaxes that. Its edges are the free sheet's in HSE06, each moved as spin–orbit coupling moves r²SCAN's. The code is our DFT code, but for the crystal, the spin–orbit shifts and the glass's ε∞, which are VASP's.", "check_against_measurements": {"summary": "This method failed its check, against 20 barriers for holes by photoemission on MoS₂ and WS₂ of one or more layers. A change of insulator was 1.31 eV off (root mean square), where 0.5 was allowed and predicting no change gives 1.28. The values were 1.0 eV off, and the worst, one each of TiO₂ and ZnO, 2.5 eV. Three changes of channel on silica were 0.95 eV off, against 0.57. Six conduction edges by internal photoemission were from 0.4 eV too low to 1.4 eV too high. These figures are from before hydrogen was tethered to the anions in the melt. The channel's gap, which the barrier for electrons subtracts, is unchecked, as are the density, the permittivity and the bonds.", "properties": {}}, "caveats": ["The barriers rest on the dipoles of the film's faces, which the potential and the assumed amount of hydrogen set, and the standard errors leave that out. The potential feels no long-range field, and nothing keeps a film unpolarised. So a stack's barriers are for the film's middle, between faces whose own can differ by 2 eV. An insulator that is grown on a sheet may meet it quite differently, and its screening of the sheet's gap isn't included.", "A stack has a gap if r²SCAN gives it over 0.3 eV at its one k-point. The others are averaged in, and the mean is unsound if they are the majority.", "By our own rule, a cell is partly crystallised if its cations' strongest Bragg peak is over half a perfect crystal's. Glassy ones have 0.15 to 0.4 of it, and some lie between.", "The hybrid's gaps of these glasses can miss those of real films by about 2 eV either way. Silica's is 9.9 eV against a measured 8.9 (Afanas'ev and Stesmans, 2000).", "The quick quench leaves defects in some films, such as molecules of water, or silicon with under four anions."], "against_photoemission": "This very pair wasn't compared. In the check's SiO₂ on monolayer WS₂, the barrier for holes is 0.97 eV above one group's measured value. In the check's SiO₂ on multilayer WS₂, the insulator's conduction edge over the channel's valence edge is 0.59 eV above one group's measured value, and the barrier for holes is 0.85 eV above one group's measured value. This design may miss by another amount.", "this_stack": {"electron_barrier_ev": 2.609, "hole_barrier_ev": 4.691, "r2scan_gap_at_one_k_point_ev": 2.474}, "mean_of_all_stacks": {"electron_barrier_ev": 2.799, "hole_barrier_ev": 4.501, "percent_with_a_gap": 100.0}, "partly_crystallised": false, "strongest_bragg_peak_of_the_cations": 0.23, "closest_pair_across_without_hydrogen": {"atoms": "S–O", "angstrom": 3.06}, "hydrogens_on_no_anion": 0, "oxygens_with_two_or_more_hydrogens": 0, "silicons_with_under_four_anions": 0, "quench_ps": 13.8, "structure_from_learned_potential": {"lattice_angstrom": [[10.97, 0.0, 0.0], [-5.485, 9.5, 0.0], [0.0, 0.0, 27.628]], "sites_fractional": [["W", 0.1626, 0.663, 0.0584], ["S", 0.8291, 0.3324, 0.0037], ["S", 0.8299, 0.3292, 0.1154], ["W", 0.3292, 0.9969, 0.0585], ["S", 0.9946, 0.6621, 0.0023], ["S", 0.997, 0.6647, 0.1152], ["W", 0.163, 0.1635, 0.0585], ["S", 0.8285, 0.8296, 0.002], ["S", 0.829, 0.8288, 0.1145], ["W", 0.3291, 0.4961, 0.0579], ["S", 0.9957, 0.163, 0.0021], ["S", 0.9958, 0.1631, 0.1151], ["W", 0.4963, 0.8303, 0.0582], ["S", 0.1617, 0.4962, 0.0015], ["S", 0.1631, 0.4966, 0.1144], ["W", 0.4954, 0.3298, 0.0589], ["S", 0.1625, 0.9965, 0.0018], ["S", 0.1619, 0.9964, 0.115], ["W", 0.6623, 0.6625, 0.0584], ["S", 0.3297, 0.3295, 0.0016], ["S", 0.3289, 0.3308, 0.1151], ["W", 0.8293, 0.9962, 0.0585], ["S", 0.4967, 0.6635, 0.0015], ["S", 0.4952, 0.6634, 0.1142], ["W", 0.6624, 0.1627, 0.0589], ["S", 0.329, 0.83, 0.0019], ["S", 0.3292, 0.8298, 0.1148], ["W", 0.829, 0.4972, 0.0598], ["S", 0.4968, 0.1636, 0.0022], ["S", 0.4961, 0.1633, 0.1153], ["W", 0.9959, 0.83, 0.0583], ["S", 0.6633, 0.4958, 0.0026], ["S", 0.662, 0.4973, 0.1158], ["W", 0.9966, 0.3298, 0.0586], ["S", 0.6636, 0.9974, 0.002], ["S", 0.6632, 0.9962, 0.1151], ["Si", 0.0684, 0.7067, 0.7892], ["O", 0.3153, 0.7938, 0.5429], ["O", 0.5425, 0.8284, 0.7845], ["O", 0.1024, 0.3164, 0.3323], ["O", 0.695, 0.0007, 0.7101], ["Si", 0.8025, 0.1441, 0.6805], ["O", 0.4985, 0.0273, 0.7578], ["O", 0.9323, 0.2948, 0.2632], ["Si", 0.6134, 0.8518, 0.5683], ["O", 0.9919, 0.9753, 0.7012], ["Si", 0.8196, 0.129, 0.8661], ["Si", 0.4832, 0.981, 0.332], ["Si", 0.8368, 0.8063, 0.5269], ["O", 0.2792, 0.0614, 0.5393], ["Si", 0.2655, 0.2777, 0.4609], ["Si", 0.6117, 0.2631, 0.6537], ["O", 0.9546, 0.8402, 0.8983], ["O", 0.8884, 0.0631, 0.306], ["Si", 0.914, 0.9151, 0.8552], ["O", 0.3614, 0.9567, 0.4605], ["O", 0.8121, 0.3937, 0.537], ["Si", 0.1837, 0.7386, 0.5799], ["O", 0.6921, 0.4396, 0.2929], ["Si", 0.3714, 0.0881, 0.4902], ["O", 0.5162, 0.4368, 0.375], ["O", 0.1463, 0.8598, 0.6924], ["O", 0.8408, 0.2347, 0.3566], ["O", 0.3884, 0.8523, 0.8593], ["O", 0.8289, 0.2159, 0.9145], ["O", 0.2897, 0.4786, 0.8805], ["O", 0.2365, 0.694, 0.6281], ["Si", 0.7472, 0.9332, 0.3309], ["Si", 0.6792, 0.8387, 0.4335], ["O", 0.0013, 0.9269, 0.5329], ["Zr", 0.3307, 0.0071, 0.7213], ["O", 0.6656, 0.5918, 0.8945], ["O", 0.2386, 0.8294, 0.7794], ["O", 0.4011, 0.4362, 0.4571], ["O", 0.3955, 0.8732, 0.3756], ["Si", 0.038, 0.0985, 0.6604], ["Si", 0.5457, 0.9203, 0.7377], ["O", 0.5143, 0.783, 0.617], ["O", 0.5186, 0.749, 0.524], ["Si", 0.2214, 0.1087, 0.818], ["O", 0.9057, 0.2664, 0.7179], ["O", 0.6419, 0.5684, 0.624], ["O", 0.854, 0.7033, 0.6841], ["O", 0.1431, 0.5249, 0.2255], ["O", 0.572, 0.3094, 0.6017], ["O", 0.4368, 0.4377, 0.5591], ["O", 0.225, 0.4226, 0.7871], ["O", 0.6064, 0.6526, 0.2192], ["O", 0.2634, 0.5304, 0.526], ["Si", 0.8335, 0.542, 0.2637], ["O", 0.863, 0.4659, 0.2164], ["O", 0.7751, 0.7891, 0.8271], ["O", 0.2808, 0.0223, 0.8503], ["O", 0.0548, 0.618, 0.5489], ["O", 0.1989, 0.2678, 0.5143], ["O", 0.1549, 0.26, 0.4193], ["O", 0.4633, 0.1447, 0.6748], ["Si", 0.9412, 0.2283, 0.3145], ["O", 0.3279, 0.5506, 0.6729], ["O", 0.8305, 0.6534, 0.5301], ["Si", 0.7487, 0.7632, 0.2473], ["O", 0.1395, 0.8529, 0.5946], ["O", 0.556, 0.7577, 0.8731], ["O", 0.3158, 0.1645, 0.4531], ["O", 0.1962, 0.3732, 0.6012], ["Si", 0.5119, 0.4187, 0.6064], ["O", 0.1472, 0.2546, 0.6849], ["O", 0.4199, 0.8177, 0.6993], ["Zr", 0.6243, 0.3474, 0.3556], ["O", 0.3815, 0.9254, 0.2846], ["O", 0.5263, 0.1415, 0.3454], ["Si", 0.2752, 0.4031, 0.5497], ["O", 0.0236, 0.5484, 0.7766], ["Zr", 0.7134, 0.1947, 0.5173], ["O", 0.914, 0.2389, 0.8242], ["Si", 0.3553, 0.6931, 0.5116], ["O", 0.2667, 0.1087, 0.7627], ["O", 0.9719, 0.551, 0.2924], ["O", 0.8727, 0.5568, 0.6138], ["O", 0.8158, 0.2236, 0.4555], ["O", 0.7164, 0.1989, 0.6474], ["O", 0.0497, 0.0171, 0.8217], ["O", 0.2931, 0.267, 0.8386], ["O", 0.8978, 0.1049, 0.6457], ["O", 0.6206, 0.9651, 0.3225], ["O", 0.3169, 0.5105, 0.3803], ["O", 0.3974, 0.3615, 0.6499], ["Si", 0.2643, 0.8717, 0.8383], ["O", 0.1131, 0.0713, 0.6138], ["Si", 0.421, 0.8682, 0.4326], ["Si", 0.9932, 0.8283, 0.7092], ["O", 0.8304, 0.9118, 0.2182], ["O", 0.7818, 0.4025, 0.4012], ["Si", 0.1565, 0.3831, 0.3857], ["O", 0.3338, 0.7103, 0.4547], ["O", 0.5881, 0.9195, 0.4437], ["O", 0.5002, 0.5384, 0.8198], ["O", 0.8456, 0.6898, 0.2506], ["O", 0.6571, 0.0329, 0.8492], ["O", 0.7779, 0.921, 0.3873], ["O", 0.8721, 0.0207, 0.8816], ["Zr", 0.026, 0.3681, 0.7731], ["O", 0.044, 0.4232, 0.4087], ["Si", 0.6258, 0.6662, 0.8514], ["Si", 0.2667, 0.3886, 0.6543], ["Si", 0.3303, 0.4297, 0.8301], ["O", 0.7488, 0.8281, 0.5702], ["O", 0.9759, 0.7675, 0.7654], ["Si", 0.3778, 0.7105, 0.6529], ["Si", 0.1331, 0.9827, 0.5698], ["O", 0.1004, 0.7412, 0.8487], ["O", 0.6632, 0.0152, 0.5554], ["Si", 0.8722, 0.3233, 0.408], ["Si", 0.9871, 0.457, 0.2482], ["Si", 0.4559, 0.5199, 0.4059], ["O", 0.779, 0.8354, 0.4761], ["Si", 0.7681, 0.5626, 0.6531], ["O", 0.5364, 0.1835, 0.5023], ["O", 0.7168, 0.7923, 0.3024], ["Si", 0.8869, 0.5541, 0.5554], ["O", 0.5724, 0.6802, 0.4156], ["Si", 0.5383, 0.8714, 0.8409], ["O", 0.6969, 0.4136, 0.6836], ["H", 0.8778, 0.9937, 0.2389], ["H", 0.4137, 0.9869, 0.257], ["H", 0.5671, 0.6861, 0.195], ["H", 0.2011, 0.625, 0.2299], ["H", 0.0062, 0.7942, 0.8875], ["H", 0.3524, 0.5739, 0.891], ["H", 0.7562, 0.654, 0.909], ["H", 0.8227, 0.2997, 0.9112]]}, "structure_after_r2scan": {"lattice_angstrom": [[10.97, 0.0, 0.0], [-5.485, 9.5, 0.0], [0.0, 0.0, 27.628]], "sites_fractional": [["W", 0.0796, 0.6303, 0.0565], ["S", 0.7451, 0.2972, 0.0009], ["S", 0.7462, 0.297, 0.1138], ["W", 0.2465, 0.9637, 0.0573], ["S", 0.9127, 0.6305, 0.9999], ["S", 0.9136, 0.6314, 0.1136], ["W", 0.0799, 0.1305, 0.0575], ["S", 0.747, 0.7978, 0.9998], ["S", 0.7458, 0.7962, 0.1131], ["W", 0.2461, 0.4635, 0.0566], ["S", 0.914, 0.1301, 0.0006], ["S", 0.9125, 0.1303, 0.1141], ["W", 0.4132, 0.797, 0.0566], ["S", 0.0792, 0.4633, 0.9998], ["S", 0.0792, 0.4635, 0.1129], ["W", 0.4133, 0.2971, 0.0571], ["S", 0.0811, 0.9653, 0.0007], ["S", 0.0794, 0.9632, 0.1141], ["W", 0.5799, 0.63, 0.0564], ["S", 0.2461, 0.2963, 0.0002], ["S", 0.2469, 0.298, 0.1139], ["W", 0.7465, 0.9636, 0.0569], ["S", 0.4129, 0.6299, 0.9996], ["S", 0.4131, 0.6302, 0.1133], ["W", 0.5792, 0.1299, 0.0572], ["S", 0.2464, 0.7977, 0.9999], ["S", 0.2464, 0.7958, 0.1137], ["W", 0.7462, 0.4643, 0.0572], ["S", 0.4129, 0.1302, 0.0003], ["S", 0.4132, 0.1305, 0.1141], ["W", 0.9134, 0.7975, 0.0568], ["S", 0.5793, 0.4626, 0.0001], ["S", 0.5798, 0.4642, 0.1139], ["W", 0.9127, 0.2966, 0.0568], ["S", 0.5803, 0.9643, 1.0], ["S", 0.5795, 0.9629, 0.1137], ["Si", 0.0919, 0.7186, 0.7907], ["O", 0.3368, 0.8009, 0.5439], ["O", 0.5689, 0.848, 0.7867], ["O", 0.1268, 0.3245, 0.3334], ["O", 0.719, 0.0156, 0.7109], ["Si", 0.8248, 0.1555, 0.6796], ["O", 0.5202, 0.0417, 0.7572], ["O", 0.9593, 0.302, 0.2635], ["Si", 0.6355, 0.8591, 0.5693], ["O", 0.0107, 0.9806, 0.7009], ["Si", 0.8453, 0.1478, 0.8649], ["Si", 0.5116, 0.9935, 0.3333], ["Si", 0.86, 0.8143, 0.528], ["O", 0.3032, 0.07, 0.5406], ["Si", 0.2882, 0.2849, 0.4617], ["Si", 0.6293, 0.2674, 0.6527], ["O", 0.9734, 0.8535, 0.8975], ["O", 0.9125, 0.072, 0.3076], ["Si", 0.9349, 0.931, 0.855], ["O", 0.3875, 0.9661, 0.4625], ["O", 0.834, 0.4015, 0.5377], ["Si", 0.2064, 0.7465, 0.5813], ["O", 0.73, 0.4509, 0.2938], ["Si", 0.3951, 0.0972, 0.4914], ["O", 0.5428, 0.4472, 0.3752], ["O", 0.1647, 0.8634, 0.693], ["O", 0.8658, 0.2464, 0.3571], ["O", 0.4122, 0.8701, 0.8604], ["O", 0.8695, 0.2604, 0.9067], ["O", 0.2848, 0.4936, 0.8695], ["O", 0.2611, 0.7049, 0.6297], ["Si", 0.7717, 0.9404, 0.3314], ["Si", 0.7032, 0.8467, 0.4343], ["O", 0.0244, 0.9357, 0.5337], ["Zr", 0.3496, 0.0143, 0.721], ["O", 0.6841, 0.6008, 0.8919], ["O", 0.262, 0.8418, 0.7801], ["O", 0.4257, 0.4418, 0.4576], ["O", 0.4232, 0.8864, 0.3773], ["Si", 0.0586, 0.1055, 0.6608], ["Si", 0.5698, 0.9349, 0.739], ["O", 0.5384, 0.7933, 0.6185], ["O", 0.5394, 0.7542, 0.5256], ["Si", 0.2424, 0.1227, 0.8167], ["O", 0.9297, 0.2838, 0.7145], ["O", 0.6626, 0.5758, 0.6252], ["O", 0.8733, 0.7065, 0.6862], ["O", 0.1724, 0.5204, 0.223], ["O", 0.5917, 0.3176, 0.601], ["O", 0.458, 0.4481, 0.5599], ["O", 0.2494, 0.4321, 0.7797], ["O", 0.6423, 0.6525, 0.2211], ["O", 0.2836, 0.5374, 0.5259], ["Si", 0.871, 0.5531, 0.2639], ["O", 0.8969, 0.477, 0.2159], ["O", 0.796, 0.8057, 0.8264], ["O", 0.3034, 0.0383, 0.8491], ["O", 0.0768, 0.6237, 0.5513], ["O", 0.2213, 0.2755, 0.5152], ["O", 0.1783, 0.2683, 0.4202], ["O", 0.4802, 0.1468, 0.6724], ["Si", 0.9658, 0.2372, 0.3152], ["O", 0.351, 0.5593, 0.6735], ["O", 0.8541, 0.6618, 0.5317], ["Si", 0.7822, 0.7705, 0.2486], ["O", 0.1611, 0.8605, 0.5954], ["O", 0.5829, 0.7765, 0.8749], ["O", 0.3356, 0.1694, 0.4542], ["O", 0.217, 0.3824, 0.602], ["Si", 0.5325, 0.4271, 0.6069], ["O", 0.1674, 0.2613, 0.6853], ["O", 0.4446, 0.8273, 0.7009], ["Zr", 0.6549, 0.3609, 0.356], ["O", 0.4178, 0.9487, 0.2843], ["O", 0.5571, 0.1536, 0.3489], ["Si", 0.2958, 0.4114, 0.5504], ["O", 0.0478, 0.5608, 0.7776], ["Zr", 0.7362, 0.2027, 0.5177], ["O", 0.9383, 0.2392, 0.8189], ["Si", 0.3771, 0.7007, 0.5124], ["O", 0.284, 0.1169, 0.761], ["O", 0.0093, 0.5598, 0.2915], ["O", 0.8924, 0.562, 0.6153], ["O", 0.8382, 0.2326, 0.4556], ["O", 0.7355, 0.2051, 0.6455], ["O", 0.0711, 0.0325, 0.8213], ["O", 0.3186, 0.2837, 0.8352], ["O", 0.919, 0.1125, 0.6455], ["O", 0.6415, 0.9668, 0.3226], ["O", 0.3415, 0.5187, 0.3815], ["O", 0.4173, 0.3682, 0.6502], ["Si", 0.2873, 0.887, 0.8392], ["O", 0.1358, 0.08, 0.6143], ["Si", 0.4467, 0.8781, 0.434], ["Si", 0.0128, 0.8342, 0.7104], ["O", 0.8597, 0.916, 0.2181], ["O", 0.8105, 0.4169, 0.4024], ["Si", 0.1809, 0.3919, 0.3865], ["O", 0.3577, 0.7196, 0.4556], ["O", 0.6131, 0.9279, 0.4457], ["O", 0.5187, 0.5566, 0.8193], ["O", 0.8833, 0.702, 0.2528], ["O", 0.6788, 0.0522, 0.8522], ["O", 0.801, 0.9287, 0.3881], ["O", 0.895, 0.0379, 0.8817], ["Zr", 0.049, 0.3796, 0.771], ["O", 0.0694, 0.4328, 0.4099], ["Si", 0.6465, 0.6828, 0.8512], ["Si", 0.2872, 0.3964, 0.6552], ["Si", 0.3488, 0.4441, 0.8256], ["O", 0.7714, 0.8362, 0.5711], ["O", 0.9985, 0.7789, 0.767], ["Si", 0.4022, 0.7204, 0.6545], ["Si", 0.1562, 0.9911, 0.5706], ["O", 0.1241, 0.756, 0.8497], ["O", 0.6842, 0.0219, 0.5558], ["Si", 0.8978, 0.3343, 0.4085], ["Si", 0.0196, 0.4638, 0.2467], ["Si", 0.4804, 0.5275, 0.4067], ["O", 0.8023, 0.8423, 0.4771], ["Si", 0.7871, 0.5673, 0.6546], ["O", 0.5603, 0.1955, 0.5029], ["O", 0.7466, 0.8011, 0.3031], ["Si", 0.9088, 0.5611, 0.5571], ["O", 0.5952, 0.6881, 0.417], ["Si", 0.5627, 0.889, 0.8434], ["O", 0.7127, 0.416, 0.6837], ["H", 0.9083, 0.0011, 0.2369], ["H", 0.363, 0.9933, 0.2782], ["H", 0.5706, 0.6743, 0.2126], ["H", 0.2148, 0.6094, 0.2065], ["H", 0.0229, 0.8051, 0.8871], ["H", 0.3297, 0.5201, 0.9007], ["H", 0.7743, 0.6583, 0.9074], ["H", 0.7897, 0.264, 0.9197]]}, "definitions": "The barrier for holes is the channel's valence edge less the insulator's, and that for electrons is the insulator's conduction edge less the channel's. By our own rule, the glass's valence edge passes over one filled level for every 20 anions, which in oxides usually puts it 0.2 to 0.7 eV under the highest, and with nitrogen can put it further. Its conduction edge passes over up to as many empty levels that are spread over fewer than ten atoms.", "run_times": ["r²SCAN and HSE06 on the channel in our DFT code, 2 runs (3 to 12 atoms): 22 to 28 s each on 16 vCPUs (AMD EPYC, Intel Xeon).", "melt, quench and vibrations of the glass with PET-MAD, 6 runs (114 atoms): 2,374 to 2,482 s each on 4 vCPUs (AMD EPYC).", "r²SCAN relaxation of the glass in our DFT code, 6 runs (114 atoms): 124 to 277 s each on 16 vCPUs (AMD EPYC, Intel Xeon).", "levels of the glass in our DFT code, once with HSE06 and twice with dielectric-dependent PBE0, 6 runs (114 atoms): 188 to 464 s each on 16 vCPUs (AMD EPYC, Intel Xeon).", "melt and quench of the film with PET-MAD, 16 runs (135 atoms): 1,825 to 2,632 s each on 4 vCPUs (AMD EPYC).", "relaxation of the sheet on the film with PET-MAD and D3, 16 runs (171 atoms): 343 to 940 s each on 4 vCPUs (AMD EPYC).", "r²SCAN+rVV10 relaxation of the stack in our DFT code, 16 runs (171 atoms): 66 to 147 s each on 16 vCPUs (AMD EPYC, Intel Xeon)."]}